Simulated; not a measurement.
{"formula": "Na2Pb3USe6", "space_group": "C2/m", "property": "altermagnetism and spin splitting", "method": {"name": "r²SCAN+rVV10", "program": "dft", "known_error": "Its classing of a given order agreed with a second analysis for all 137 antiferromagnets in our tests, so it is as sure as the calculated order and structure."}, "notes": ["These values belong to the calculated collinear order, which may well not be the real one, and another order would have others.", "In the calculated order, spins are opposed in all of the U–U pairs at 7.33 Å and in none at 7.37 Å. The real crystal's pattern can be another.", "The values leave out spin–orbit coupling.", "The remaining notes are on the crystal's structure and ground state.", "A partly filled 5f shell has several states in r²SCAN, and a calculation can end in one that is up to 0.1 eV per atom above the lowest, with another gap and another ranking of the magnetic orders.", "The moments on uranium are the spins alone, without the orbital moment, which opposes the spin and is usually as large or larger. The real moments on uranium, and their order, may be quite different, or they may vanish.", "r²SCAN puts the filled 5f levels of uranium too high and the empty ones too low, so the real gap may be much wider than r²SCAN's.", "With spin–orbit coupling a gap in r²SCAN+rVV10 is usually too narrow, so it needn't be nearer the real one than the gap without.", "r²SCAN+rVV10 can choose the wrong magnetic order, or give one to a crystal that really has none."], "caution": "The crystal's structure or ground state is in some doubt; see the notes after the results.", "values": {"is_altermagnet": false, "largest_spin_moment_within_a_sphere_μB": 2.02}, "structure": {"cell": {"a": 7.366, "b": 12.681, "c": 7.465, "beta": 108.91}, "sites": [["Na", "4g", 0, 0.1667, 0], ["Pb", "2c", 0, 0, 0.5], ["Pb", "4h", 0, 0.3346, 0.5], ["U", "2b", 0, 0.5, 0], ["Se", "4i", 0.2646, 0, 0.2465], ["Se", "8j", 0.235, 0.3429, 0.2315]], "relaxed_in": "r²SCAN+rVV10", "starting_structure": "a calculated one from the Alexandria database"}, "ground_state": {"method": "r²SCAN+rVV10", "program": "dft", "energy_above_hull_meV_per_atom": 13, "magnetic_order": "antiferromagnetic", "kind_of_order_is_decided_in_this_method": false}, "notes_on_the_results": {"notes": ["It isn't an altermagnet, since a translation takes one spin's atoms to the other's, which makes the two spins' bands the same at every k-point. None of the orders that were searched is one.", "The remaining notes are on the crystal's structure and ground state.", "The magnetic order is undecided, since the lowest states are too close to rank with confidence. The spins lie 7.3 Å or more apart and hardly couple, so they would be paramagnetic at all but the lowest temperatures.", "The gap depends on the order: in r²SCAN+rVV10 and on the same k-points, another state, with a net moment of 2.0 μB per formula unit, has a gap that is 0.24 eV narrower.", "The ground state's band edges weren't searched for again with spin–orbit coupling, so its gap with that may be too wide."]}}